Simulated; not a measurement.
{"formula": "La2RhAs2", "space_group": "P6_3/mmc", "property": "plasma frequency and Fermi velocity", "method": {"name": "r²SCAN+rVV10", "program": "The DFT code and BoltzTraP2 26.3.1", "known_error": "In our tests on 28 metals, its plasma frequencies missed the measured ones by 13% in the median and were mostly too high, most of all in the magnets Fe and FeSn, at 1.7 and 2.6 times the measured."}, "notes": ["BoltzTraP2 interpolated the bands from 8775 irreducible k-points. The sums over the Fermi surface are at 300 K, without spin–orbit coupling. The plasma frequency is Drude's, unscreened. All electrons are taken to have one mean free path λ, which isn't calculated. Correlations that make electrons heavier are left out."], "values": {"plasma_frequency_eV": 2.85, "rms_fermi_velocity_1e5_m_per_s": 3.19, "resistivity_times_mean_free_path_1e-16_ohm_m2": 26.0, "lowest_plasma_frequency_eV": 0.75, "highest_plasma_frequency_eV": 3.45, "resistivity_times_mean_free_path_along_best_axis_1e-16_ohm_m2": 18.4, "resistivity_times_mean_free_path_along_worst_axis_1e-16_ohm_m2": 145}, "structure": {"cell": {"a": 4.274, "c": 15.662}, "sites": [["La", "4f", "1/3", "2/3", 0.6167], ["Rh", "2b", 0, 0, 0.25], ["As", "2a", 0, 0, 0], ["As", "2c", "1/3", "2/3", 0.25]], "relaxed_in": "r²SCAN+rVV10", "starting_structure": "a calculated one, made by putting other elements into a structure from the Materials Project or the Crystallography Open Database and relaxing it with the learned potential PET-OMat"}, "ground_state": {"method": "r²SCAN+rVV10", "program": "dft", "energy_above_hull_meV_per_atom": 50, "magnetic_order": "none"}, "notes_on_the_results": {"notes": ["The plasma frequency is 3.45 eV in the ab plane and 0.75 along c, with a root mean square of 2.85. On their own k-mesh, these sums have 0.76 states per eV and atom at the Fermi level.", "The resistivity times λ is 18.4 × 10⁻¹⁶ Ω m² in the ab plane and 145 along c, with a harmonic mean of 26.0."]}, "run_times": {"this_property": ["r²SCAN+rVV10 single point with band energies (10 atoms, 243 k-points, bands at 32 k-points): 18 s on 4 vCPUs (AMD EPYC).", "r²SCAN+rVV10 single point with band energies, 18 runs (10 atoms, 243 k-points): from 12 s (bands at 81 k-points) to 69 s (bands at 1,462 k-points) on 16 vCPUs (AMD EPYC), summing to 11 min.", "BoltzTraP2, band interpolation and Boltzmann transport, 6 runs (10 atoms, 5 bands): from 2 s (32 irreducible k-points) to 84 s (3,069 irreducible k-points) on 4 vCPUs (AMD EPYC), summing to 1.8 min.", "BoltzTraP2, band interpolation and Boltzmann transport (10 atoms, 5 bands, 8,775 irreducible k-points): 8.5 min on 32 vCPUs (AMD EPYC).", "Together these used 7.5 vCPU-hours."]}}